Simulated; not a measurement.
{"formula": "MgNiAu6", "space_group": "P4/mmm", "property": "orbital make-up of the electronic states", "method": {"name": "r²SCAN, with Löwdin's projections of the states", "program": "our DFT code", "known_error": "In our tests on 61 crystals, our DFT code and VASP agreed within 0.05 eV on a centre and 1 point on a share nine times in ten, but another choice of orbitals often changes a share by 10 to 60% of itself, and typically moves a centre by 0.1 eV, or by 0.3 for an early metal's d and 0.7 for a metal's p."}, "notes": ["Our DFT code projects the states on free atoms' orbitals, made orthogonal by Löwdin's method, and our own script averages over energy, so counts and shares are approximate.", "A shell's centre is the mean energy of the middle 80% of its filled states, over all its element's atoms, and its marks are the means around their 10% and 90% points. Its count includes its share of the bonds, so a formally empty shell has one too.", "Energies are from the Fermi level, and states are counted down to −12 eV. A shell may have gaps between its marks, so its centre is a mean and needn't be a level. Weight in a distant band can pull a mark far out, and the centre too.", "Densities of states are of both spins, and are converged to about 5%, except beside narrow peaks and in dips. Those at the Fermi level are averaged over about 0.1 eV, so beside a steep edge they take in its tail.", "These states are calculated without spin–orbit coupling, which would split Au 5d."], "caution": "Some of these results are doubtful; see the notes after them.", "values": {"filled_shells": {"Ni 3d": {"electrons_per_atom": 9.0, "centre_eV": -0.81, "lower_mark_eV": -2.5, "upper_mark_eV": -0.4}, "Au 5d": {"electrons_per_atom": 9.8, "centre_eV": -4.68, "lower_mark_eV": -6.5, "upper_mark_eV": -2.7}}, "states_at_the_fermi_level_per_eV_per_atom": 0.36, "mean_states_per_eV_per_atom_in_ranges_from_the_fermi_level": {"−1.5 to 0 eV": 0.9, "−0.3 to 0 eV": 0.4, "0 to 0.3 eV": 0.33, "0 to 1.5 eV": 0.3}, "shares_at_the_fermi_level_percent": {"Ni 3d": 34, "Au 5d": 18, "the rest": 48}, "states_at_the_fermi_level_per_eV_per_atom_of_its_element": {"Ni 3d": 0.97, "Au 5d": 0.086}}, "structure": {"cell": {"a": 5.729, "c": 4.025}, "sites": [["Mg", "1a", 0, 0, 0], ["Ni", "1c", 0.5, 0.5, 0], ["Au", "2f", 0, 0.5, 0], ["Au", "4k", 0.2541, 0.2541, 0.5]], "relaxed_in": "r²SCAN", "starting_structure": "a calculated one from the Alexandria database"}, "ground_state": {"method": "r²SCAN", "program": "our DFT code", "energy_above_hull_meV_per_atom": 68, "magnetic_order": "ferromagnetic", "kind_of_order_is_decided_in_this_method": false}, "notes_on_the_results": {"notes": ["Within 1.5 eV of the Fermi level the density of states, per eV and atom and averaged over about 0.1 eV, is highest (2.30) at −0.70 eV. It stays above half of that from −0.93 to −0.43 eV. Within 1.5 eV of the Fermi level it is lowest (0.16) at −1.25 eV.", "The rest of the states lies in shells that aren't named, such as most elements' outer s, or in no orbital, as between the atoms. At the Fermi level it is so large that the named shells are a poor description. Most metals' empty p shells aren't projected on, so their neighbours' counts and shares take in part of that weight.", "The remaining notes are on the crystal's structure and ground state.", "The magnetic order is undecided, since the lowest states are too close to rank with confidence. DFT often gives a metal weak moments that the real one lacks, so this one's may not be real."]}, "run_times": {"this_property": ["Our DFT code, r²SCAN single point with density of states, 2 runs (8 atoms, 2,304-point k-mesh for the density of states, spin-polarised): 33 s (324 k-points) and 51 s (1,300 k-points) on 16 vCPUs (AMD EPYC)."]}}